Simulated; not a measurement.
{"formula": "Mg3Al14O24", "space_group": "Cm", "property": "point defect", "of": {"defect": "interstitial H"}, "method": {"name": "r²SCAN supercell at one k-point, searched from several starting structures in PBEsol, corrected for its size, and set against HSE06's band edges", "program": "VASP 6.6.1, with our DFT code for the band edges and the permittivity, and pydefect 0.10.1 for the correction", "known_error": "Hydrogen's levels were 0.07 eV from measured ones on average in eight semiconductors, though in wide gaps it came out deep where a shallow state is also seen; formation energies were 0.5 eV off for Schottky and Frenkel pairs, nearly all in halides, and a like calculation of neutral oxygen vacancies was 0.8 eV off."}, "notes": ["Charges from +1 to −1 were calculated, in a supercell of 82 atoms whose images lie 9.7 Å apart. There, at one mean-value k-point, away from Γ, VASP relaxed eleven defect structures with PBEsol, and then, with r²SCAN, the best at each charge that the defect held. A relaxation stops, often at its first step in the second functional, once it is predicted to gain under 4 meV more in the first or 8 meV in the second, and that gain is counted. One that runs out of steps may have up to 50 meV left. The size correction (after Kumagai and Oba) uses a static permittivity of 8.1 to 8.6 by axis.", "Only its likeliest places were calculated, so a lower one may have been missed. Only the nearest neighbours are listed, so longer bonds may be left out. HSE06 often makes so wide a gap too narrow, by a few tenths of an eV or, in the widest, by over 2 eV, so levels may lie further from one edge or both than is given, and one just inside the true gap may be missed. The edges' error also passes into the formation energies of charged states, and of those with a shallow or localised carrier.", "The remaining notes are on the crystal's structure and ground state.", "The gap in r²SCAN is typically 20 to 30% too narrow, by our tests."], "caution": "Some of these results are doubtful; see the notes after them.", "structure": {"cell": {"a": 18.573, "b": 5.679, "c": 8.019, "beta": 114.62}, "sites": [["Mg", "2a", 0, 0, 0], ["Mg", "2a", 0.1724, 0, 0.4174], ["Mg", "2a", 0.5067, 0, 0.755], ["Al", "2a", 0.0913, 0, 0.7106], ["Al", "2a", 0.3333, 0, 0.3383], ["Al", "2a", 0.4166, 0, 0.0467], ["Al", "2a", 0.588, 0, 0.2076], ["Al", "2a", 0.668, 0, 0.672], ["Al", "2a", 0.752, 0, 0.3736], ["Al", "2a", 0.8396, 0, 0.0851], ["Al", "2a", 0.9195, 0, 0.5448], ["Al", "4b", 0.004, 0.2481, 0.3804], ["Al", "4b", 0.1732, 0.2453, 0.0374], ["Al", "4b", 0.3337, 0.242, 0.7231], ["O", "2a", 0.0773, 0, 0.462], ["O", "2a", 0.0963, 0, 0.953], ["O", "2a", 0.2467, 0, 0.1356], ["O", "2a", 0.2669, 0, 0.6333], ["O", "2a", 0.4134, 0, 0.8079], ["O", "2a", 0.4235, 0, 0.2989], ["O", "2a", 0.5816, 0, 0.4526], ["O", "2a", 0.5979, 0, 0.9872], ["O", "2a", 0.7517, 0, 0.1263], ["O", "2a", 0.7557, 0, 0.6238], ["O", "2a", 0.9064, 0, 0.7604], ["O", "2a", 0.9242, 0, 0.3048], ["O", "4b", 0.0005, 0.2216, 0.608], ["O", "4b", 0.0052, 0.2798, 0.151], ["O", "4b", 0.1614, 0.2519, 0.7937], ["O", "4b", 0.1711, 0.2807, 0.279], ["O", "4b", 0.3358, 0.2706, 0.4615], ["O", "4b", 0.3471, 0.2528, 0.9654]], "relaxed_in": "r²SCAN", "starting_structure": "a calculated one from the Materials Project"}, "values": {"host_band_gap_eV": 6.43, "stable_charges": [1, -1], "further_charges_may_be_stable": true, "transition_levels": [{"charges": "+1/-1", "above_valence_band_eV": 4.77, "below_conduction_band_eV": 1.67}], "formation_energy_with_fermi_level_at_valence_band_top_eV": {"+1": -2.8, "-1": 6.73}, "formation_energy_with_fermi_level_in_mid_gap_eV": 0.41, "growth_for_these_energies": {"favours_the_defect": "most", "chemical_potentials_from_elements_at_0_K_eV": {"H": -0.71}, "in_equilibrium_with": ["H₂ gas at 1000 K and 1 bar"]}}, "ground_state": {"method": "r²SCAN", "program": "our DFT code", "energy_above_hull_meV_per_atom": 21, "magnetic_order": "none"}, "notes_on_the_results": {"notes": ["Aligned by the mean electrostatic potential, HSE06's valence-band top lies 0.92 eV below r²SCAN's, and its conduction-band bottom 0.12 eV above r²SCAN's, whose gap is 5.40 eV with the supercell's settings. Unless it is said below, a deep level stays put while those edges move, so its depth changes by that edge's shift.", "The level (+1/−1) is where those two charges cross, but the charge 0 may be stable between them, since the search for a trapped electron found only one that has at most a quarter of its orbital on any one atom, and whose depth this method can't give. The charge of −1 may not be stable at all, since the state at a charge of 0 may lie lower.", "At a charge of +1, it has 1 O at 0.99 Å. At a charge of −1, it has 2 Al at 1.59 Å.", "These further numbers aren't settled. A state at a charge of 0 isn't counted, since a carrier might trap itself more deeply. If it is counted, then by r²SCAN's own states, at +1, 0 and −1, (+1/0) lies 0.28 eV inside the conduction band. At a charge of 0 the search for a trapped electron found one that is bound by 0.28 eV, but only 22% of it lies on its leading atom. The distortion that traps the electron costs 2.21 eV, so that its light would peak at 3.94 eV.", "H₂ is taken as no richer than at 1000 K and 1 bar, and all else is at 0 K. Steam and hydrogen's other gaseous compounds are counted only as solids at 0 K, so in a crystal that hydrogen reduces easily the true formation energy is higher. With the Fermi level less than 2.80 eV above the valence-band top its energy is below zero, so it would form until it had pushed the Fermi level back."]}, "run_times": {"this_property": ["Our DFT code, r²SCAN single point (41 atoms, 24 k-points): 41 s on 4 vCPUs (Intel Xeon).", "Our DFT code, HSE06 single point (41 atoms, 16 k-points): 83 s on 16 vCPUs (AMD EPYC).", "Our DFT code, r²SCAN single point with band energies (41 atoms, 48 k-points, bands at 4 k-points): 14 s on 16 vCPUs (AMD EPYC).", "Our DFT code, r²SCAN DFPT Γ-point phonons, permittivity and Born charges with their ground state (41 atoms, 24 k-points, further k-points of its own for the field's response): 1.9 min on 16 vCPUs (AMD EPYC).", "pydefect, finite-size charge corrections, 14 runs: 2 to 3 s each on 4 vCPUs (AMD EPYC), summing to 29 s.", "Its runs, timed or not, include those on the perfect crystal, and any on an element, but not those behind its hull of competing phases."]}}